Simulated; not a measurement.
{"fragment": "Ir(cyclo[C(CH2)CHCHCHCH])(cod)", "formula": "IrC14H18", "abbreviations": {"cod": "1,5-cyclooctadiene, C8H12"}, "face": "Ir(100)", "about": "Part of a network of reactions for the thermal atomic layer deposition of Ir on itself. The slab was cut from the crystal at rev-vdW-DF2's lattice (a = 3.859 Å), and is 7.7 Å thick, with its lowest 60% of atoms held. In rev-vdW-DF2 its surface energy is 22% above that of the lowest face that was tried, (111). In rev-vdW-DF2's tests of this slab with Cl, CO and an adatom, a finer k-mesh than the energies' moved an energy of adsorption by up to 0.009 eV (0.5%), a wider cell (where the site was the same) by 0.02 eV (0.9%), and more held layers by 0.06 eV (3.3%), where the percentages are of those energies' mean size. This face is as it was cut. A real clean Ir(100) takes on a denser, nearly hexagonal top layer, which many adsorbates undo, and which wasn't calculated.", "method": "Plane-wave PAW DFT. rev-vdW-DF2 made the structures and vibrations, from starts that learned potentials proposed, and r²SCAN+rVV10, optB88-vdW and RPBE are single points on those structures. optB88-vdW is close kin to rev-vdW-DF2, so their agreement shows little, and RPBE has no dispersion, so it binds large fragments too weakly. A star marks what is adsorbed. Each fragment is alone in its cell on a clean face, where a film that grows is crowded and rough. Energies are electronic, with no zero-point energy unless they say so. The slab is Ir125, with its lowest 75 atoms held, in a cell of 1.86 nm² by 27.5 Å, with a dipole correction. Its k-mesh is 2×2 shifted for structures and 3×3 shifted for energies, which are extrapolated from a Gaussian smearing of 0.2 eV. Each energy had a search for lower electronic states. rev-vdW-DF2's also tested for a magnet, and the other methods have spin only where it found one. Free molecules and solids were relaxed in rev-vdW-DF2 too, in cells and meshes of their own, and each method has one cutoff for them and the slab. Atoms count as bonded within 1.22 times the sum of their covalent radii plus 0.1 Å, and hollows of different stacking aren't told apart. Wavenumbers are with the slab held still, so by the reduced mass the stretch of a bond to one of its atoms is too low, by up to about half where that atom is much the lighter.", "search": "The learned potential PET-MAD relaxed 112 starts, which were made by docking it at random sites. It then tried 96 changes to the lowest. Another learned potential relaxed 144 more starts. DFT relaxed 2 of the proposed structures.", "known_errors": ["Against 9 binding energies of H, O and small molecules on Ru, Rh and Ir, derived from measurements, the mean absolute error was 0.33 eV (29% of the mean size) in rev-vdW-DF2, 0.49 (43%) in r²SCAN+rVV10, 0.33 (29%) in optB88-vdW and 0.29 (25%) in RPBE. In rev-vdW-DF2, all of them were too strong. RPBE's error is mostly that of NH₃ and two alkanes, which it binds too weakly or not at all. In rev-vdW-DF2, 7 differences between them of over 0.2 eV (0.61 on average) were 25% off, and 100% had the right sign. So rev-vdW-DF2 missed our pass mark (0.2 eV and 25%, with differences under 50% off and 85% right in sign). Trends between faces are barely tested. No measured case had a halogen, a precursor or a large ligand, or was on Mo or a compound.", "In all 26 whole reactions that were checked against tabulated enthalpies (of metal halides, carbonyls and RuO₄), all four methods put the way from the gaseous precursor to the film too far uphill, by a mean 1.6 to 1.9 eV a molecule (47% to 57% of the mean size). Their spread doesn't show this error, and how it's shared among the steps is unknown.", "A random 75 early fragments were searched again, about three times as hard and from another seed. In rev-vdW-DF2 that found a state over 0.1 eV lower (3% of a mean formation energy) in 6 of them, by at most 0.8 eV. The larger ones among them had had about 50 to 65 starts on PET-MAD, where later ones have 112."], "first_starts_that_became_something_else_on_PET-MAD": {"Ir(cyclo[C(CH2)CCHCHCH])(cod)* + H*": 14, "Ir(cyclo[CCH2CH2CHCHCH2CH2CH])(cyclo[C(CH2)CHCHCHCH])* + H*": 5, "IrH(cyclo[CCH2CH2CHCHCH2CH2CH])(cyclo[C(CH2)CHCHCHCH])*": 4, "Ir(cyclo[CH2CH2CHCHCH2CHCHCH])(cyclo[C(CH2)CHCHCHCH])* + H*": 4, "others": 11}, "formation_energy_eV": {"reaction": "Ir(solid) + 14 CH4(g) → Ir(cyclo[C(CH2)CHCHCHCH])(cod)* + 19 H2(g)", "rev-vdW-DF2": 10.19, "r²SCAN+rVV10": 11.25, "optB88-vdW": 10.38, "RPBE": 15.52, "range": "5.33 eV, 45% of their mean size (1.06 eV without RPBE)", "signs": "agree"}, "in_rev-vdW-DF2": {"bonded": "Ir to 4 Ir; C to 1 Ir (×6); H to 1 Ir", "bonds_to_the_slab_Å": {"Ir1–Ir(s)": [2.65, 2.68, 2.71, 2.79], "C5–Ir(s)": [2.19], "C6–Ir(s)": [2.15], "C8–Ir(s)": [2.12], "C10–Ir(s)": [2.32], "C12–Ir(s)": [2.29], "C24–Ir(s)": [2.15], "H25–Ir(s)": [1.91]}, "own_bonds_Å": {"Ir1–C2": 2.12, "C2–C5": 1.49, "C5–C6": 1.5, "C6–C8": 1.5, "C8–C10": 1.48, "C5–C12": 1.49, "C10–C12": 1.43, "Ir1–C14": 2.17, "Ir1–C16": 2.21, "C14–C16": 1.42, "C16–C18": 1.51, "C18–C21": 1.54, "C21–C24": 1.52, "C24–H25": 1.2, "Ir1–C26": 2.14, "C24–C26": 1.5, "C26–C28": 1.53, "C14–C31": 1.52, "C28–C31": 1.54}, "bader_charge_e": -0.07, "bader_charges_e": {"Ir1": 0.32, "C2": -0.1, "C5": -0.07, "C6": -0.1, "C8": -0.1, "C10": -0.09, "C12": -0.1, "C14": -0.07, "C16": -0.09, "C18": 0.03, "C21": 0.04, "C24": -0.14, "C26": -0.08, "C28": 0.05, "C31": 0.05}, "work_function_eV": {"clean": 5.81, "with_it": 4.54}, "d_band_centre_of_the_bonded_atoms_when_clean_eV": -2.03, "largest_move_of_a_slab_atom_Å": 0.13, "wavenumbers_cm-1": "63 73 85 102 108 119 145 158 186 214 230 242 271 283 311 317 338 359 376 440 443 480 494 537 566 588 617 632 665 678 731 746 760 778 787 796 807 827 829 858 864 883 908 921 923 934 959 961 975 986 1019 1022 1031 1038 1074 1079 1113 1122 1151 1172 1180 1187 1203 1207 1217 1243 1252 1259 1296 1302 1307 1311 1325 1333 1345 1377 1390 1419 1425 1435 1452 1873 2751 2799 2891 2902 2909 2922 2933 2937 2966 2976 2987 2996 3001 3024 3035 3086 3108", "poses_and_their_eV_above_it_on_the_structures_mesh": [["Ir to 4 Ir; C to 1 Ir (×6); H to 1 Ir", 0.0], ["Ir to 4 Ir; C to 1 Ir (×5)", 0.39]], "structure_Å": "Ir1 0.00 0.00 1.94; C2 0.56 -1.81 2.91; H3 0.83 -1.66 3.97; H4 -0.26 -2.54 2.83; C5 1.73 -2.28 2.10; C6 2.02 -3.75 2.01; H7 1.43 -4.41 2.66; C8 3.51 -3.90 2.05; H9 3.95 -4.72 2.63; C10 4.09 -2.55 2.14; H11 5.10 -2.37 2.53; C12 3.04 -1.58 2.16; H13 3.14 -0.58 2.59; C14 0.27 0.76 3.96; H15 1.26 0.44 4.31; C16 0.26 1.88 3.08; H17 1.24 2.28 2.79; C18 -0.83 2.93 3.05; H19 -0.72 3.56 3.95; H20 -0.60 3.61 2.20; C21 -2.29 2.48 2.90; H22 -2.73 2.26 3.89; H23 -2.87 3.33 2.49; C24 -2.47 1.26 2.02; H25 -3.66 1.16 1.87; C26 -2.02 -0.02 2.65; H27 -2.53 -0.88 2.16; C28 -2.05 -0.22 4.16; H29 -1.99 -1.31 4.34; H30 -3.04 0.10 4.56; C31 -0.89 0.47 4.90; H32 -1.22 1.42 5.36; H33 -0.54 -0.17 5.72; Ir(s) -1.42 -1.45 0.03; Ir(s) -1.49 1.32 0.10; Ir(s) 1.30 -1.46 0.11; Ir(s) 1.30 1.32 0.04; Ir(s) 1.33 -4.18 0.03; Ir(s) 4.04 -4.21 0.02; Ir(s) 4.06 -1.43 0.12; Ir(s) -4.20 1.29 0.05"}, "notes_on_the_results": {"doubts": ["It has a ring that lies on the slab, and holds its Ir by only one carbon, so it's well on the way to splitting."]}, "run_times": ["a search for a fragment's poses with the learned potential PET-MAD (158 atoms): 1,952 s on 16 vCPUs (AMD EPYC).", "relaxations with a learned potential, and not DFT (158 atoms): 40 s on one shared H100.", "rev-vdW-DF2 relaxation of a slab, 3 runs (125 to 158 atoms): 186 to 2,156 s each on 16 vCPUs (AMD EPYC, Intel Xeon).", "a run of the DFT code that needed more memory, 2 runs (125 to 158 atoms): 365 to 426 s each on 16 vCPUs (Intel Xeon).", "rev-vdW-DF2 single point on a slab, with a search for lower electronic states, 2 runs (125 to 158 atoms): 537 to 1,316 s each on 32 vCPUs (AMD EPYC, Intel Xeon).", "r²SCAN+rVV10 single point on a slab, with a search for lower electronic states, 2 runs (125 to 158 atoms): 524 to 1,189 s each on 16 vCPUs (AMD EPYC, Intel Xeon).", "optB88-vdW single point on a slab, with a search for lower electronic states, 2 runs (125 to 158 atoms): 178 to 223 s each on 16 vCPUs (AMD EPYC).", "RPBE single point on a slab, with a search for lower electronic states, 2 runs (125 to 158 atoms): 165 to 184 s each on 16 vCPUs (AMD EPYC).", "rev-vdW-DF2 single point on a slab, with a search for lower electronic states (125 atoms): 92 s on 16 vCPUs (AMD EPYC).", "rev-vdW-DF2 force constants of an adsorbate by finite differences in the DFT code, 6 runs (158 atoms): 1,629 to 2,897 s each on 16 vCPUs (AMD EPYC, Intel Xeon)."]}